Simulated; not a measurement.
{"formula": "Na2Lu3(TeO3)4I3", "space_group": "P2/c", "property": "Bader charges", "method": {"name": "r²SCAN, with Bader's analysis of the density", "program": "our DFT code", "known_error": "In our tests on over 100 crystals, our DFT code's and VASP's mean charges of an element differed by 0.01 e in the median, and by about 0.3 e at most, in perchlorates, where our DFT code's match a calculation with all the electrons."}, "notes": ["A Bader charge is not an oxidation state: in a salt it's usually smaller, and in an alloy it also counts how the atoms share the space.", "Our own script averages the atoms' charges, and gives any maximum of the density on a bond between two like atoms of a non-metal or metalloid to those atoms.", "The values leave out spin–orbit coupling.", "The remaining notes are on the crystal's structure and ground state.", "The gap in r²SCAN is typically 20 to 30% too narrow, by our tests.", "With spin–orbit coupling a gap in r²SCAN is usually too narrow, so it needn't be nearer the real one than the gap without."], "caution": "The crystal's structure or ground state is in some doubt; see the notes after the results.", "structure": {"cell": {"a": 9.256, "b": 5.529, "c": 16.646, "beta": 89.95}, "sites": [["Na", "4g", 0.2965, 0.2349, 0.0877], ["Lu", "2e", 0, 0.2531, 0.25], ["Lu", "4g", 0.0009, 0.2471, 0.9154], ["Te", "4g", 0.2443, 0.2107, 0.434], ["Te", "4g", 0.2479, 0.2936, 0.7324], ["I", "2f", 0.5, 0.2422, 0.25], ["I", "4g", 0.4963, 0.2555, 0.9173], ["O", "4g", 0.1195, 0.0819, 0.3549], ["O", "4g", 0.1266, 0.4239, 0.8137], ["O", "4g", 0.1266, 0.4551, 0.4785], ["O", "4g", 0.1334, 0.043, 0.6877], ["O", "4g", 0.1526, 0.0083, 0.0068], ["O", "4g", 0.157, 0.4916, 0.1587]], "relaxed_in": "r²SCAN", "starting_structure": "a calculated one from the Materials Project"}, "values": {"mean_charges_e": {"Na": 0.88, "Lu": 2.3, "Te": 2.25, "I": -0.65, "O": -1.31}, "mean_basin_volumes_Å3": {"Na": 9.1, "Lu": 12.0, "Te": 18.5, "I": 42.1, "O": 14.3}}, "ground_state": {"method": "r²SCAN", "program": "our DFT code", "energy_above_hull_meV_per_atom": 0, "magnetic_order": "none"}, "notes_on_the_results": {"notes": ["The remaining notes are on the crystal's structure and ground state.", "The ground state's band edges weren't searched for again with spin–orbit coupling, so its gap with that may be too wide."]}, "run_times": {"this_property": ["Our DFT code, r²SCAN single point with Bader charges (48 atoms, 60 k-points): 60 s on 16 vCPUs (AMD EPYC)."]}}